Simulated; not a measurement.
{"formula": "C10H9ClN4S", "space_group": "P-1", "property": "refractive index and optical absorption", "method": {"name": "r²SCAN+rVV10 by independent particles, moved to HSE06's gap, without excitons, local fields, phonons or spin–orbit coupling", "program": "dft", "known_error": "In our tests on three crystals of molecules or rare-gas atoms the refractive index was 6 to 9% too high, partly because their relaxed cells are denser than the measured ones."}, "notes": ["Local fields, which are strong in a molecule or a molecular ion, would lower the index most along its bonds, and can halve the birefringence.", "The onsets rest on HSE06's gap, which is too narrow in such crystals, and leave out excitons, which lower a real edge and so take back much of that error, or reverse it. In our two tests, that gap lay 0.3 and 0.4 eV above the measured edge of absorption.", "Coordinates of k are in the reciprocal axes of the conventional cell.", "The remaining notes are on the crystal's structure and ground state.", "In a crystal of molecules, the gap in r²SCAN+rVV10 was typically 35 to 45% narrower than by G₀W₀ in our tests."], "values": {"refractive_index_at_long_wavelengths": 1.88, "electronic_permittivity": 3.52, "refractive_index_at_589_nm": 1.96, "refractive_index_at_589_nm_by_polarisation": {"at 52° from a": 1.58, "at 28° from b": 1.97, "at 37° from c": 2.28}, "birefringence_at_long_wavelengths": 0.567, "birefringence_at_589_nm": 0.695, "abbe_number": 11, "onset_of_direct_absorption_at_1_per_μm_eV": 3.09, "onset_above_band_gap_eV": 0.07, "onset_of_direct_absorption_at_10_per_μm_eV": 3.27, "direct_absorption_at_589_nm_per_μm": 0, "efficiency_of_an_ideal_solar_cell_0.5_μm_thick_by_direct_absorption_percent": 3.5}, "structure": {"cell": {"a": 7.018, "b": 7.114, "c": 11.685, "alpha": 91.21, "beta": 94.81, "gamma": 110.29}, "sites": [["C", "2i", 0.0472, 0.2158, 0.3985], ["C", "2i", 0.0795, 0.172, 0.8143], ["C", "2i", 0.1083, 0.6944, 0.6334], ["C", "2i", 0.1859, 0.237, 0.928], ["C", "2i", 0.2, 0.4249, 0.9738], ["C", "2i", 0.2253, 0.0104, 0.3829], ["C", "2i", 0.2723, 0.1187, 0.9936], ["C", "2i", 0.2954, 0.4945, 0.083], ["C", "2i", 0.3722, 0.1882, 0.1015], ["C", "2i", 0.3819, 0.3755, 0.1453], ["H", "2i", 0.0273, 0.278, 0.7672], ["H", "2i", 0.082, 0.6268, 0.7163], ["H", "2i", 0.1045, 0.5805, 0.569], ["H", "2i", 0.1351, 0.5178, 0.9229], ["H", "2i", 0.2606, 0.8098, 0.6434], ["H", "2i", 0.2603, 0.9722, 0.9586], ["H", "2i", 0.3056, 0.6396, 0.1193], ["H", "2i", 0.4066, 0.1409, 0.5365], ["H", "2i", 0.439, 0.0978, 0.1531], ["N", "2i", 0.0456, 0.993, 0.7735], ["N", "2i", 0.0671, 0.0631, 0.3313], ["N", "2i", 0.1781, 0.2589, 0.4896], ["N", "2i", 0.2852, 0.1327, 0.4781], ["S", "2i", 0.3253, 0.841, 0.339], ["Cl", "2i", 0.4907, 0.5362, 0.7201]], "relaxed_in": "r²SCAN+rVV10", "starting_structure": "a measured one from the Crystallography Open Database"}, "ground_state": {"method": "r²SCAN+rVV10", "program": "dft", "energy_above_hull_meV_per_atom": 306, "magnetic_order": "none"}, "notes_on_the_results": {"notes": ["Every transition is moved up by 0.78 eV, which makes the least direct gap 3.09 eV, as in HSE06. The band gap in HSE06 is 3.02 eV, and without phonons nothing is absorbed between the two.", "The transition across r²SCAN+rVV10's least direct gap, at a point near k = (−0.4, 0.18, 0.29), is weak: its Kane energy 2|p|²/m is 0.18 eV, as a mean over polarisations. The first transition at that point whose mean Kane energy is 1 eV or more lies 1.15 eV higher.", "Some polarisation reaches 1 per μm at 3.09 eV, and at 3.28 eV all of them do, a spread of 0.19 eV. The first polarisation lies at 48° from a and the last at 22° from b, 85° apart.", "Up to 10 eV, the mean ε₂, smoothed by 0.1 eV, has 5 peaks, of which the lowest in energy and the most prominent are 1.5 at 3.5 eV, 3.4 at 4.1 eV, 3.0 at 5.3 eV and 3.1 at 6.2 eV.", "Sunlight (AM1.5G) offers 1.8 mA/cm² above the band gap of 3.02 eV, of which a film 500 nm thick on a mirror, with no reflection at its front, absorbs 1.4 by direct transitions. With only the radiative loss of a perfect absorber with that gap, a film's efficiency would be 3.5%."]}, "run_times": {"this_property": ["HSE06 single point with band energies (50 atoms, 18 k-points, bands at 8 k-points): 25 s on 32 vCPUs (AMD EPYC).", "r²SCAN+rVV10 single point with independent-particle optics (50 atoms, 32 k-points, 210 bands, k·p interpolation between the k-points): 38 s on 16 vCPUs (Intel Xeon).", "r²SCAN+rVV10 single point with independent-particle optics (50 atoms, 32 k-points, 1 k-point for the optics, 66 empty bands): 32 s on 16 vCPUs (AMD EPYC).", "Together these used 32 vCPU-minutes."]}}